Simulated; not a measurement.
{"step": "Ir(acac)(CO)2* → Ir(acac)(CO)* + CO*", "covered_by": "Cl*, 10 in the cell, or 6.4 a nm²", "abbreviations": {"acac": "acetylacetonate, C5H7O2"}, "face": "IrSi(011)", "about": "Part of a network of reactions for the thermal atomic layer deposition of IrSi on itself. The slab was cut from the crystal at rev-vdW-DF2's lattice (a = 5.556, b = 3.295, c = 6.265 Å), and is 7.4 Å thick, with its lowest 50% of atoms held and Si outermost. In rev-vdW-DF2 it had the lowest surface energy, by only 1 to 3%, of 38 endings of 9 low-index faces that aren't polar, each in its smallest cell, at chemical potentials midway between those of the film's equilibria with its two neighbouring solids. In rev-vdW-DF2's tests of this slab with Cl, CO and an adatom, a finer k-mesh than the energies' moved an energy of adsorption by up to 0.03 eV (1.6%), and more held layers by 0.07 eV (4.1%), where the percentages are of those energies' mean size.", "method": "Plane-wave PAW DFT in our DFT code. rev-vdW-DF2 made the structures and vibrations, from starts that learned potentials proposed, and r²SCAN+rVV10, optB88-vdW and RPBE are single points on those structures. optB88-vdW is close kin to rev-vdW-DF2, so their agreement shows little. RPBE has no dispersion, so it binds large fragments too weakly, to the slab and to each other. A star marks what is adsorbed. Energies are electronic, with no zero-point energy unless they say so. PET-MAD ran with D3 dispersion. The slab is Ir48Si48, with its lowest 48 atoms held, in a cell of 1.57 nm² by 25 Å, with a dipole correction. Its k-mesh is 2×2 shifted for structures and 2×2 shifted for energies, which are extrapolated from a Gaussian smearing of 0.2 eV. Each energy had a search for lower electronic states. rev-vdW-DF2's also tested for a magnet, and the other methods have spin only where it found one. In a bond or a structure the slab's atoms are marked (s) and the layer's (l), and z is from the slab's highest atom under the layer alone. Atoms count as bonded within 1.22 times the sum of their covalent radii plus 0.1 Å, and hollows of different stacking aren't told apart. Wavenumbers are with the slab held still, so by the reduced mass the stretch of a bond to one of its atoms is too low, by up to about half where that atom is much the lighter. The layer is held still too, so the stretch of a heavy atom's bond to one of its light atoms can be several times too low. The layer's copies are spectators, and whatever the equation names is added to them. Every structure has that same count, which stay whole on the slab but are arranged anew, and its energy is taken against the layer alone, as its own search arranged it, which needn't be the lowest way. What is added can squeeze the spectators into the rest of a small cell, which can cost more than on a wide face at this coverage. Only a metal atom that is added, bare or in a complex, may bond to spectators, and not if one of its ligands is their like. Any other bond to one counts as another species, and so as another step. Whether such a layer would form, or last at a process's temperature, isn't tested here. Each reactant and product is at its lowest found, in a cell of its own with the whole layer. But Ir(acac)(CO)2* was sought by landing the free molecule, so a lower form may lie behind a barrier. A path may pass through such a form, and the values still count from the given one.", "the_layer_alone_in_rev-vdW-DF2": {"copies_by_their_bonds": {"Cl to 1 Si": 8, "Cl to 2 Ir": 2}}, "search": "The learned potential PET-MAD began 18 scans and 40 guesses with the bonds half made, tried tops in 80 further arrangements of the spectators, and refined the lowest. DFT tried 2 of its lowest paths, and a lower one may exist. Moves between sites, of the spectators too, are taken to be faster than the step.", "known_errors": ["Against 15 barriers of small molecules on Ru, Rh, Ir and NiAl, derived from measurements (three are those of functionals that match molecular beams, one of them RPBE), the mean absolute error was 0.41 eV (46% of the mean size) in rev-vdW-DF2, 0.50 (55%) in r²SCAN+rVV10, 0.35 (39%) in optB88-vdW and 0.16 (18%) in RPBE. On average rev-vdW-DF2 put the 7 from the gas 0.56 eV (77%) too low, the 5 splittings on the surface 0.29 eV (31%) too low and the 3 recombinations 0.28 eV (22%) too high. In rev-vdW-DF2, 29 differences between them of over 0.2 eV (0.87 on average) were 58% off, and 86% had the right sign. So rev-vdW-DF2 missed our pass mark (0.2 eV and 25%, with differences under 50% off and 85% right in sign). RPBE met it. Trends between faces are barely tested. No measured case had a halogen, a precursor or a large ligand, or was on Mo or a silicide.", "In all 26 whole reactions that were checked against tabulated enthalpies (of metal halides, carbonyls and RuO₄), all four methods put the way from the gaseous precursor to the film too far uphill, by a mean 1.6 to 1.9 eV a molecule (47% to 57% of the mean size). Their spread doesn't show this error, and how it's shared among the steps is unknown.", "That check is of clean faces. Among spectators only two values were checked, water's binding among O on Ru and CO's barrier to burning among O on Rh (with 0.44 of a layer, against the measured 0.5), and the mean absolute error was 0.18 eV (20% of the mean size) in rev-vdW-DF2, 0.33 (37%) in r²SCAN+rVV10, 0.18 (21%) in optB88-vdW and 0.27 (30%) in RPBE. These are too few for a pass.", "A lower arrangement may exist. A fragment that is no step's reactant has seldom had such a start.", "Of 161 random states and tops on covered faces, a search twice as long from another seed found one lower by over 0.1 eV for 29 (18%), by 1.12 eV at most, and only a higher one for 25. It found one for 1 of the 2 that had none.", "In 14 random cases with no spin in the narrower cells, VASP's r²SCAN+rVV10 gave the saddles' heights over their two ends within 0.008 eV of this program's on average (1.0% of their mean size), and 0.04 eV at worst."], "outcome": "The top is a saddle that was converged on DFT's forces, with a negative curvature along its mode. DFT relaxations from its two sides gave the structures before and after it. Those could stop at 0.05 eV/Å, so either may be a shelf and no true minimum.", "top_above_the_reactants_eV": {"covered": {"rev-vdW-DF2": 0.3, "r²SCAN+rVV10": 0.37, "optB88-vdW": 0.24, "RPBE": 0.31, "range": "0.13 eV, 43% of their mean size (0.13 eV without RPBE)"}, "clean": {"rev-vdW-DF2": 0.46, "r²SCAN+rVV10": 0.63, "optB88-vdW": 0.34, "RPBE": 0.1}}, "top_above_the_free_molecule_eV": {"covered": {"rev-vdW-DF2": -0.94, "r²SCAN+rVV10": -1.28, "optB88-vdW": -1.08, "RPBE": 2.11, "range": "3.39 eV, 251% of their mean size (0.34 eV without RPBE)", "signs": "differ, but only by RPBE's"}, "clean": {"rev-vdW-DF2": -2.3, "r²SCAN+rVV10": -2.72, "optB88-vdW": -2.31, "RPBE": -0.57}}, "rise_of_the_top_from_the_clean_face_eV": {"rev-vdW-DF2": 1.36, "r²SCAN+rVV10": 1.44, "optB88-vdW": 1.23, "RPBE": 2.69, "range": "1.46 eV, 87% of their mean size (0.21 eV without RPBE)", "signs": "agree"}, "entrance": "PET-MAD pressed the molecule through the layer onto the slab and lifted it off in several ways, and DFT relaxed only the highest point of the lowest one or two, with the height of its centre held and springs that keep its bonds from stretching far, which can raise it. A point whose layer then moved by over 0.8 Å is passed over, so the easiest way in may be lower. It lay 4.9 Å from the slab, and at -0.12 eV against the free molecule in rev-vdW-DF2. So no clear barrier over the gas was seen, but the potential may hide one further in.", "rates": {"about": "By transition-state theory, at kT/h over the highest in free energy of the top and the two sides, with no tunnelling, diffusion or count of equivalent paths. Where two fragments meet, a constant is per site, and is to be multiplied by both coverages. The adsorbate's atoms vibrate harmonically on a rigid slab, with imaginary modes and those under 50 cm⁻¹ raised to that, which understates the entropy of what is loosely bound. They leave out the layer's own vibrations and the entropy of its arrangements. The products apart have no energy here, so no rise to them is counted.", "°C": [200, 300, 400], "forward": {"rev-vdW-DF2_zero_point_change_to_the_top_eV": -0.01, "rev-vdW-DF2_prefactor_over_the_top_at_300_°C_per_s": "5.1e+12", "log10_rate_constant_per_s": {"rev-vdW-DF2": [9.6, 10.2, 10.6], "r²SCAN+rVV10": [8.8, 9.5, 10.0], "optB88-vdW": [10.2, 10.7, 11.0], "RPBE": [9.5, 10.1, 10.5], "range": [1.4, 1.2, 1.0], "range_without_RPBE": [1.4, 1.2, 1.0]}}, "from_the_gas": {"about": "Of an ideal gas that is trapped at every collision, and then either leaves or takes this step, on 15 sites a nm². It assumes a free way to where the path begins, which may be a ready hole in the layer, so the real chance may be orders of magnitude lower.", "collisions_per_site_and_s_at_10_Pa": [4300.0, 3900.0, 3600.0], "log10_chance_per_collision_if_the_way_in_is_free": {"rev-vdW-DF2": [0.0, 0.0, -0.2], "r²SCAN+rVV10": [0.0, 0.0, 0.0], "optB88-vdW": [0.0, 0.0, 0.0], "RPBE": [-29.5, -25.4, -22.5], "range": [29.5, 25.4, 22.5], "range_without_RPBE": [0.0, 0.0, 0.2]}}}, "in_rev-vdW-DF2": {"apart": {"Ir(acac)(CO)2*": "Ir to 2 Ir and 1 Si; O to 1 Si; C to 1 Ir; Ir to a spectator's Cl"}, "along_the_path": {"before": {"eV_against_the_top_on_the_structures_mesh": -0.3, "parting_Ir1–C18_Å": 2.07, "bonded": "Ir to 2 Ir and 1 Si; O to 1 Si; C to 1 Ir; Ir to a spectator's Cl"}, "top": {"eV_against_the_top_on_the_structures_mesh": 0.0, "parting_Ir1–C18_Å": 2.95, "bonded": "Ir to 2 Ir and 1 Si; O to 1 Si; C to 1 Ir; Ir to a spectator's Cl"}, "after": {"eV_against_the_top_on_the_structures_mesh": -0.19, "parting_Ir1–C18_Å": 3.23, "bonded": "Ir to 2 Ir and 1 Si; O to 1 Si; C to 2 Ir"}}, "at_the_top": {"bonds_to_the_slab_Å": {"Ir1–Si(s)": [2.27], "Ir1–Ir(s)": [2.67, 2.82], "O7–Si(s)": [1.67], "C18–Ir(s)": [1.91]}, "own_bonds_Å": {"C2–C6": 1.49, "C6–O7": 1.32, "C6–C8": 1.37, "C8–C10": 1.43, "C10–C11": 1.5, "Ir1–O15": 2.33, "C10–O15": 1.27, "Ir1–C16": 1.86, "C16–O17": 1.16, "C18–O19": 1.16}, "bader_charge_e": -1.13, "bader_charges_e": {"Ir1": -0.09, "C2": 0.03, "C6": 0.63, "O7": -1.37, "C8": -0.0, "C10": 0.84, "C11": 0.0, "O15": -1.12, "C16": 0.94, "O17": -1.1, "C18": 0.93, "O19": -1.09}, "work_function_eV": {"the_layer_alone": 6.0, "with_it": 5.27}, "wavenumbers_cm-1": "42i 58 72 77 89 99 104 114 124 129 138 147 153 158 168 195 233 279 298 372 416 451 459 487 498 512 523 536 615 635 798 915 943 996 1007 1012 1028 1190 1229 1338 1349 1357 1409 1414 1425 1431 1495 1586 1938 1988 2951 2956 3015 3022 3055 3057 3112", "to_the_nearest_spectators_Å": ["Ir1–Cl(l) 2.71", "H3–Cl(l) 2.80", "H5–Cl(l) 2.84"], "structure_Å": "Ir1 0.00 0.00 1.22; C2 5.65 -2.34 3.47; H3 6.07 -1.36 3.74; H4 5.55 -2.95 4.37; H5 6.36 -2.81 2.77; C6 4.32 -2.13 2.81; O7 4.40 -1.68 1.57; C8 3.15 -2.32 3.49; H9 3.24 -2.70 4.50; C10 1.82 -2.03 3.04; C11 0.71 -2.30 4.01; H12 1.08 -2.55 5.01; H13 0.12 -3.15 3.63; H14 0.03 -1.44 4.09; O15 1.58 -1.58 1.88; C16 0.14 0.88 2.85; O17 0.24 1.40 3.88; C18 2.74 1.05 0.95; O19 3.23 1.01 2.01; Ir(s) -0.11 -1.02 -1.25; Ir(s) 1.62 1.52 -0.52; Si(s) -1.19 1.70 0.32; Si(s) 4.00 -1.75 -0.05; Cl(l) -1.84 -1.85 1.96; Cl(l) 6.91 0.64 1.96; Cl(l) 5.47 -4.89 1.05"}}, "notes": ["In RPBE the reactant lies above the free molecule at this structure, so barriers and rates from that state mean little there."], "doubts": ["Some of these results are doubtful; see the notes after them."], "notes_on_the_results": {"doubts": ["Ir(acac)(CO)2*, with the layer, moves an atom of the slab by about 0.79 Å, so it doesn't simply lie on the face as that was cut.", "The top, with the layer, moves an atom of the slab by about 0.96 Å, so it doesn't simply lie on the face as that was cut."]}, "run_times": ["a search for a fragment's layers with the learned potential PET-MAD (120 atoms): 4,595 s on 16 vCPUs (AMD EPYC).", "anneals by molecular dynamics, and relaxations with a learned potential, and not DFT (106 atoms): 112 s on one shared H100.", "relaxations with a learned potential, and not DFT (106 atoms): 2 s on one shared H100.", "rev-vdW-DF2 relaxation of a slab in our DFT code, 5 runs (106 atoms): 121 to 251 s each on 16 vCPUs (AMD EPYC).", "rev-vdW-DF2 single point on a slab in our DFT code, with a search for lower electronic states, 4 runs (106 to 125 atoms): 49 to 734 s each on 16 vCPUs (AMD EPYC, Intel Xeon).", "a search for a fragment's poses with the learned potential PET-MAD (115 atoms): 2,144 s on 16 vCPUs (AMD EPYC).", "a search for a step's saddles with the learned potential PET-MAD, 2 runs (115 to 125 atoms): 3,010 to 3,689 s each on 16 vCPUs (AMD EPYC).", "a search for a fragment's poses among spectators with the learned potential PET-MAD (125 atoms): 1,911 s on 16 vCPUs (AMD EPYC).", "rev-vdW-DF2 search for a saddle and its ends in our DFT code, with the learned potential PET-MAD choosing the steps (125 atoms): 840 s on 16 vCPUs (AMD EPYC).", "r²SCAN+rVV10 single point on a slab in our DFT code, with a search for lower electronic states, 2 runs (106 to 125 atoms): 226 to 239 s each on 16 vCPUs (AMD EPYC).", "optB88-vdW single point on a slab in our DFT code, with a search for lower electronic states, 2 runs (106 to 125 atoms): 66 to 72 s each on 16 vCPUs (AMD EPYC).", "RPBE single point on a slab in our DFT code, with a search for lower electronic states, 2 runs (106 to 125 atoms): 37 to 73 s each on 16 vCPUs (AMD EPYC).", "rev-vdW-DF2 force constants of an adsorbate by finite differences in our DFT code, 4 runs (125 atoms): 825 to 1,049 s each on 16 vCPUs (AMD EPYC)."]}